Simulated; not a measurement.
{"formula": "MgZr2Cu", "space_group": "P4mm", "property": "orbital make-up of the electronic states", "method": {"name": "r²SCAN, with Löwdin's projections of the states", "program": "our DFT code", "known_error": "In our tests on 61 crystals, our DFT code and VASP agreed within 0.05 eV on a centre and 1 point on a share nine times in ten, but another choice of orbitals often changes a share by 10 to 60% of itself, and typically moves a centre by 0.1 eV, or by 0.3 for an early metal's d and 0.7 for a metal's p."}, "notes": ["Our DFT code projects the states on free atoms' orbitals, made orthogonal by Löwdin's method, and our own script averages over energy, so counts and shares are approximate.", "A shell's centre is the mean energy of the middle 80% of its filled states, over all its element's atoms, and its marks are the means around their 10% and 90% points. Its count includes its share of the bonds, so a formally empty shell has one too.", "Energies are from the Fermi level, and states are counted down to −12 eV, or −17 for Zr 4d. A shell may have gaps between its marks, so its centre is a mean and needn't be a level. Weight in a distant band can pull a mark far out, and the centre too.", "Densities of states are of both spins, and are converged to about 5%, except beside narrow peaks and in dips. Those at the Fermi level are averaged over about 0.1 eV, so beside a steep edge they take in its tail."], "caution": "Some of these results are doubtful; see the notes after them.", "values": {"filled_shells": {"Zr 4d": {"electrons_per_atom": 3.2, "centre_eV": -1.57, "lower_mark_eV": -3.5, "upper_mark_eV": -0.5}, "Cu 3d": {"electrons_per_atom": 9.7, "centre_eV": -3.32, "lower_mark_eV": -3.8, "upper_mark_eV": -2.5}}, "states_at_the_fermi_level_per_eV_per_atom": 0.48, "mean_states_per_eV_per_atom_in_ranges_from_the_fermi_level": {"−1.5 to 0 eV": 0.78, "−0.3 to 0 eV": 0.44, "0 to 0.3 eV": 0.65, "0 to 1.5 eV": 0.77}, "shares_at_the_fermi_level_percent": {"Zr 4d": 56, "Cu 3d": 3, "the rest": 40}, "states_at_the_fermi_level_per_eV_per_atom_of_its_element": {"Zr 4d": 0.54, "Cu 3d": 0.06}}, "structure": {"cell": {"a": 3.16, "c": 7.981}, "sites": [["Mg", "1a", 0, 0, 0], ["Zr", "1a", 0, 0, 0.4166], ["Zr", "1b", 0.5, 0.5, 0.6918], ["Cu", "1b", 0.5, 0.5, 0.1991]], "relaxed_in": "r²SCAN", "starting_structure": "a calculated one from the Alexandria database"}, "ground_state": {"method": "r²SCAN", "program": "our DFT code", "energy_above_hull_meV_per_atom": 33, "magnetic_order": "none"}, "notes_on_the_results": {"notes": ["Within 1.5 eV of the Fermi level the density of states, per eV and atom and averaged over about 0.1 eV, is highest (1.46) at −0.75 eV. It stays above half of that from −1.23 to −0.53 eV. Within 1.5 eV of the Fermi level it is lowest (0.42) at −0.25 eV.", "The rest of the states lies in shells that aren't named, such as most elements' outer s, or in no orbital, as between the atoms. At the Fermi level it is so large that the named shells are a poor description. Most metals' empty p shells aren't projected on, so their neighbours' counts and shares take in part of that weight."]}, "run_times": {"this_property": ["Our DFT code, r²SCAN single point with density of states (4 atoms, 605 k-points, 3,969-point k-mesh for the density of states): 32 s on 4 vCPUs (AMD EPYC)."]}}